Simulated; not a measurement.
{"formula": "FeIr3", "space_group": "Pmmn", "property": "electric field gradients and quadrupole couplings", "method": {"name": "r²SCAN", "program": "dft", "known_error": "These runs use the DFT code's usual PAW data, as the ground state did."}, "notes": ["The gradients are for atoms at rest. Vzz is the tensor's principal value of largest size. A coupling is the size of eQVzz/h, for the isotope's tabulated quadrupole moment Q (Stone, IAEA, INDC(NDS)-0833, 2021). A site's number counts its element's sites in the structure's order.", "Spin–orbit coupling is left out, which can move the gradients at and beside Ir. In our tests it moved some heavy elements' by next to nothing, and Bi's in Bi₂Se₃ by over half.", "The remaining notes are on the crystal's structure and ground state.", "r²SCAN puts the magnetic metals Cr, Fe and Co too low in energy beside many of their compounds, so one that has been made can seem unstable, most of all where that element is among its competing phases.", "r²SCAN can give a metal moments that are too large, or that the real one lacks, and can choose the wrong order."], "caution": "Some of these results are doubtful; see the notes after them.", "structure": {"origin_choice": 2, "cell": {"a": 4.351, "b": 5.42, "c": 4.663}, "sites": [["Fe", "2a", 0.25, 0.25, 0.1674], ["Ir", "2b", 0.25, 0.75, 0.1631], ["Ir", "4e", 0.25, 0.5009, 0.668]], "relaxed_in": "r²SCAN", "starting_structure": "a calculated one from the Open Quantum Materials Database"}, "values": {"sites": {"Fe": {"Vzz_1e21_V_per_m2": -0.74, "asymmetry": 0.81}, "Ir1": {"Vzz_1e21_V_per_m2": -4.24, "asymmetry": 0.45, "Vzz_axis": "along a", "isotope": "191Ir", "quadrupole_coupling_size_MHz": 83.6, "highest_NQR_line_MHz": 43.2}, "Ir2": {"Vzz_1e21_V_per_m2": 4.64, "asymmetry": 0.69, "Vzz_axis": "at 51° to its shortest bond (to Ir)", "isotope": "191Ir", "quadrupole_coupling_size_MHz": 91.5, "highest_NQR_line_MHz": 49.3}}}, "ground_state": {"method": "r²SCAN", "program": "dft", "energy_above_hull_meV_per_atom": 46, "magnetic_order": "antiferromagnetic"}, "notes_on_the_results": {"notes": ["By Löwdin's projections in the DFT code, Ir1's d orbitals hold 7.92 electrons, and dxy + dx²−y² − (dxz + dyz)/2 − dz² is −0.03, with z along the axis of Vzz; Ir2's d orbitals hold 7.95 electrons, and dxy + dx²−y² − (dxz + dyz)/2 − dz² is +0.02, with z along the axis of Vzz. These counts move charge from anions to cations, so they compare only between sites with like neighbours, and to about 0.03 electron. A positive imbalance makes Vzz more positive, but uneven p orbitals, which aren't counted, often outweigh it.", "The gradient at Ir1 and Ir2 is less sure than the known error says.", "At Fe, a coarser mesh of k-points may change the gradient by up to a quarter, or by 0.04 × 10²¹ V/m² where it is small.", "The gradients are those of the magnetic state, whose order, uneven filling of the orbitals or slight distortion can give a site a gradient or an asymmetry that the structure's symmetry forbids. Where it makes a site's atoms differ, the largest is given. Vzz runs from −4.24 to −3.70 at Ir1 and from +2.76 to +4.64 at Ir2. An NQR line leaves out the hyperfine field of that order, which would split it.", "Where the asymmetry is near 1, Vzz's sign and axis say little.", "The remaining notes are on the crystal's structure and ground state.", "In its magnetic order, a distortion shifts atoms by up to 0.01 Å, which is averaged out in the structure that is given."]}, "run_times": {"this_property": ["r²SCAN single point with electric field gradients (32 atoms, 216 k-points, spin-polarised): 7.1 min on 16 vCPUs (Intel Xeon).", "r²SCAN single point with electric field gradients on a coarser k-mesh as a check (32 atoms, 120 k-points, spin-polarised): 3.4 min on 16 vCPUs (Intel Xeon).", "r²SCAN single point (32 atoms, 216 k-points, spin-polarised): 2.8 min on 16 vCPUs (AMD EPYC).", "Together these used 3.6 vCPU-hours."]}}